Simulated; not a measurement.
{"formula": "FeSb(PO4)2", "space_group": "P2_1/m", "property": "Mössbauer parameters", "of": {"nucleus": "121Sb"}, "method": {"name": "r²SCAN+rVV10", "program": "dft", "known_error": "In our tests its isomer shifts missed 16 measured ones by 0.5 mm/s on average, and its quadrupole couplings missed 83 measured ones of various elements, three of them Sb's, by 10% in the median."}, "notes": ["The parameters are for atoms at rest. Velocities are for the γ ray of 37.13 keV. They are calculated without the U, on the structure and in the magnetic order that r²SCAN+U+rVV10 gave. The coupling is eQVzz, for the ground level's tabulated quadrupole moment Q of −543 mb (Stone, IAEA, INDC(NDS)-0833, 2021).", "The hyperfine field rests on the calculated magnetic order, leaves out its orbital and dipolar parts, and isn't given as a value. At Sb in Pd₂MnSb it was 15% too large (Phys. Rev. C 13, OSTI 7362589).", "The isomer shift is against InSb, from the density at the nucleus by a straight line that is fitted to the measured shifts of 16 sites. In our tests that line put InSb itself at +0.47 mm/s, and not at zero. How well it ranks similar crystals hasn't been tested.", "Spin–orbit coupling is left out, which can move the gradients at and beside Sb. In our tests it moved some heavy elements' by next to nothing, and Bi's in Bi₂Se₃ by over half.", "The gradients are those of the magnetic state, whose order, uneven filling of the orbitals or slight distortion can give a site a gradient or an asymmetry that the structure's symmetry forbids.", "The remaining notes are on the crystal's structure and ground state.", "In our tests on oxides, the gap in r²SCAN with a U missed measured ones by 0.5 eV on average, and was about as often too wide as too narrow.", "r²SCAN+U+rVV10 can choose the wrong magnetic order, or give one to a crystal that really has none."], "caution": "The crystal's structure or ground state is in some doubt; see the notes after the results.", "values": {"sites": {"Sb": {"isomer_shift_mm_per_s": -6.53, "quadrupole_coupling_mm_per_s": 14.6, "Vzz_1e21_V_per_m2": -33.3, "asymmetry": 0.27, "Vzz_axis": "at 27° to its shortest bond (to O)", "contact_hyperfine_field_T": null}}}, "structure": {"cell": {"a": 4.86, "b": 6.319, "c": 9.874, "beta": 99.29}, "sites": [["Fe", "2e", 0.1522, 0.25, 0.2087], ["Sb", "2e", 0.2713, 0.25, 0.6723], ["P", "2e", 0.7583, 0.25, 0.3966], ["P", "2e", 0.854, 0.25, 0.8918], ["O", "2e", 0.1538, 0.25, 0.8553], ["O", "2e", 0.442, 0.25, 0.3724], ["O", "2e", 0.8603, 0.25, 0.5501], ["O", "2e", 0.8852, 0.25, 0.0479], ["O", "4f", 0.1166, 0.5678, 0.6798], ["O", "4f", 0.3025, 0.55, 0.1694]], "relaxed_in": "r²SCAN+U+rVV10 (U = 2.5 eV on Fe)", "starting_structure": "a calculated one from the Materials Project"}, "ground_state": {"method": "r²SCAN+U+rVV10", "program": "dft", "energy_above_hull_meV_per_atom": 44, "magnetic_order": "antiferromagnetic"}, "notes_on_the_results": {"notes": ["At Sb the calculation gives a contact hyperfine field of size 2.1 T.", "By Löwdin's projections, Sb's valence shell holds 1.76 s and 1.68 p electrons, of which the p orbital along the axis of Vzz holds 0.72 electrons, and the two across it 0.48 each on average. These counts move charge from anions to cations, so they compare only between sites with like neighbours, and to about 0.03 electron. In our tests such counts followed large changes of a gradient, but not always those of about 10%. In a few test crystals an s electron was worth about −19 mm/s of shift, and a p electron +1.", "The remaining notes are on the crystal's structure and ground state.", "The crystal's relaxation moved far from the starting structure.", "The crystal's strongest bonds, judged by their lengths, formed layers before its relaxation, and now form a three-dimensional network."]}, "run_times": {"this_property": ["r²SCAN+rVV10 single point, 2 runs (48 atoms, spin-polarised): 15 s (20 k-points) and 46 s (72 k-points) on 16 vCPUs (AMD EPYC).", "r²SCAN+rVV10 single point with electric field gradients (48 atoms, 72 k-points, spin-polarised): 1.7 min on 16 vCPUs (AMD EPYC).", "r²SCAN+rVV10 single point (48 atoms, 72 k-points, spin-polarised): 2.7 min on 16 vCPUs (AMD EPYC).", "Together these used 86 vCPU-minutes."]}}